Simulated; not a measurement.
{"formula": "CrZrTaO6", "space_group": "P4_2nm", "property": "Raman spectrum", "method": {"name": "harmonic modes at Γ, from force constants by displacements in r²SCAN+U, and Born charges and Raman tensors by perturbation theory in PBEsol, with Placzek's formula for a powder's areas at 532 nm and 300 K, off resonance", "program": "The DFT code, with our own scripts for the modes, their symmetries and their areas", "known_error": "In our tests on 11 magnets with a gap, ten of them with a U, half of 62 measured Raman lines were met within 1.2%, and nine in ten within 3.8%."}, "notes": ["Strongest means of largest area. Widths aren't calculated, and a narrow line may stand taller.", "At third order the DFT code takes a magnet only in a GGA without a U, whose gap is usually far too narrow, and the response may then be several times too large. So the lines' areas, the permittivity and any longitudinal frequency are unsettled, and nothing that rests on them counts as a value.", "Only a few kinds of bond are examined in naming a mode's motion, so it may also stretch others.", "The magnetic order has less symmetry than the atoms, and the modes are averaged over its domains, so any splitting that it causes is left out.", "Polar modes are given at their transverse frequencies, with only the Raman area that is scattered within about 15 cm⁻¹ of those. Their longitudinal and oblique waves scatter at other frequencies, and are left out of the lines, the total and the shares.", "Scattering by magnons is left out.", "The values leave out spin–orbit coupling.", "The remaining notes are on the crystal's structure and ground state.", "In our tests on oxides, the gap in r²SCAN with a U missed measured ones by 0.5 eV on average, and was about as often too wide as too narrow.", "r²SCAN+U can choose the wrong magnetic order, or give one to a crystal that really has none."], "caution": "Some of these results are doubtful; see the notes after them.", "values": {"lines_allowed_by_symmetry": 34, "strongest_line_cm-1": null, "strongest_line_percent_of_area": null, "strongest_line_efficiency_1e-9_per_cm_per_sr": null, "total_efficiency_1e-9_per_cm_per_sr": null, "lines": [{"frequency_cm-1": 56, "symmetry": "E", "area_percent_of_strongest": null, "kinetic_energy_and_motion": "Ta 58%, Zr 40%"}, {"frequency_cm-1": 133, "symmetry": "B1", "area_percent_of_strongest": null, "kinetic_energy_and_motion": "O 100%"}, {"frequency_cm-1": 138, "symmetry": "B2", "area_percent_of_strongest": null, "kinetic_energy_and_motion": "Ta 60%, Zr 26%"}, {"frequency_cm-1": 149, "symmetry": "E", "area_percent_of_strongest": null, "kinetic_energy_and_motion": "Zr 36%, Cr 28%, Ta 23%"}, {"frequency_cm-1": 200, "symmetry": "E", "area_percent_of_strongest": null, "kinetic_energy_and_motion": "Zr 55%, Ta 21%, O 19%"}, {"frequency_cm-1": 220, "symmetry": "E", "area_percent_of_strongest": null, "kinetic_energy_and_motion": "O 47%, Ta 33%, Cr 17%"}, {"frequency_cm-1": 251, "symmetry": "B2", "area_percent_of_strongest": null, "kinetic_energy_and_motion": "Zr 45%, Ta 31%, O 16%"}, {"frequency_cm-1": 271, "symmetry": "E", "area_percent_of_strongest": null, "kinetic_energy_and_motion": "O 79%"}, {"frequency_cm-1": 273, "symmetry": "A1", "area_percent_of_strongest": null, "kinetic_energy_and_motion": "Ta 50%, O 39%"}, {"frequency_cm-1": 283, "symmetry": "A1", "area_percent_of_strongest": null, "kinetic_energy_and_motion": "Zr 74%, O 19%"}, {"frequency_cm-1": 290, "symmetry": "E", "area_percent_of_strongest": null, "kinetic_energy_and_motion": "O 58%, Cr 19%"}, {"frequency_cm-1": 322, "symmetry": "E", "area_percent_of_strongest": null, "kinetic_energy_and_motion": "Cr 60%, O 36%"}, {"frequency_cm-1": 327, "symmetry": "B2", "area_percent_of_strongest": null, "kinetic_energy_and_motion": "Cr 67%, O 17%, Zr 16%"}, {"frequency_cm-1": 332, "symmetry": "B1", "area_percent_of_strongest": null, "kinetic_energy_and_motion": "O 100%"}, {"frequency_cm-1": 332, "symmetry": "E", "area_percent_of_strongest": null, "kinetic_energy_and_motion": "O 51%, Cr 37%"}, {"frequency_cm-1": 378, "symmetry": "A1", "area_percent_of_strongest": null, "kinetic_energy_and_motion": "Cr 77%, O 21%; stretches Cr–O"}, {"frequency_cm-1": 386, "symmetry": "B1", "area_percent_of_strongest": null, "kinetic_energy_and_motion": "O 100%"}, {"frequency_cm-1": 399, "symmetry": "E", "area_percent_of_strongest": null, "kinetic_energy_and_motion": "O 95%"}, {"frequency_cm-1": 431, "symmetry": "B2", "area_percent_of_strongest": null, "kinetic_energy_and_motion": "O 94%; stretches Cr–O"}, {"frequency_cm-1": 447, "symmetry": "E", "area_percent_of_strongest": null, "kinetic_energy_and_motion": "O 94%; stretches Cr–O and Ta–O"}, {"frequency_cm-1": 467, "symmetry": "E", "area_percent_of_strongest": null, "kinetic_energy_and_motion": "O 94%"}, {"frequency_cm-1": 487, "symmetry": "E", "area_percent_of_strongest": null, "kinetic_energy_and_motion": "O 94%; stretches Cr–O"}, {"frequency_cm-1": 522, "symmetry": "A1", "area_percent_of_strongest": null, "kinetic_energy_and_motion": "O 98%"}, {"frequency_cm-1": 528, "symmetry": "A1", "area_percent_of_strongest": null, "kinetic_energy_and_motion": "O 100%"}, {"frequency_cm-1": 532, "symmetry": "E", "area_percent_of_strongest": null, "kinetic_energy_and_motion": "O 95%; stretches Ta–O"}, {"frequency_cm-1": 561, "symmetry": "E", "area_percent_of_strongest": null, "kinetic_energy_and_motion": "O 99%; stretches Ta–O"}, {"frequency_cm-1": 576, "symmetry": "B2", "area_percent_of_strongest": null, "kinetic_energy_and_motion": "O 95%; stretches Cr–O"}, {"frequency_cm-1": 615, "symmetry": "B2", "area_percent_of_strongest": null, "kinetic_energy_and_motion": "O 100%; stretches Ta–O"}, {"frequency_cm-1": 638, "symmetry": "A1", "area_percent_of_strongest": null, "kinetic_energy_and_motion": "O 100%; stretches Ta–O"}, {"frequency_cm-1": 670, "symmetry": "B2", "area_percent_of_strongest": null, "kinetic_energy_and_motion": "O 84%; stretches Cr–O"}, {"frequency_cm-1": 690, "symmetry": "A1", "area_percent_of_strongest": null, "kinetic_energy_and_motion": "O 100%; stretches Cr–O"}, {"frequency_cm-1": 716, "symmetry": "B2", "area_percent_of_strongest": null, "kinetic_energy_and_motion": "O 90%; stretches Ta–O"}, {"frequency_cm-1": 802, "symmetry": "A1", "area_percent_of_strongest": null, "kinetic_energy_and_motion": "O 100%; stretches Ta–O"}, {"frequency_cm-1": 830, "symmetry": "B2", "area_percent_of_strongest": null, "kinetic_energy_and_motion": "O 99%; stretches Ta–O"}], "optical_modes_by_where_symmetry_allows_them": {"Raman": "3B1 + 9B2", "Raman and infrared": "8A1 + 14E", "neither Raman nor infrared": "3A2"}, "mean_electronic_permittivity_in_PBEsol": null}, "structure": {"cell": {"a": 4.723, "c": 9.304}, "sites": [["Cr", "2a", 0, 0, 0], ["Zr", "2a", 0, 0, 0.3306], ["Ta", "2a", 0, 0, 0.6658], ["O", "4c", 0.1876, 0.1876, 0.833], ["O", "4c", 0.1988, 0.1988, 0.5095], ["O", "4c", 0.2008, 0.2008, 0.161]], "relaxed_in": "r²SCAN+U (U = 1 eV on Cr)", "starting_structure": "a calculated one from the Alexandria database"}, "ground_state": {"method": "r²SCAN+U", "program": "dft", "energy_above_hull_meV_per_atom": 32, "magnetic_order": "antiferromagnetic"}, "notes_on_the_results": {"notes": ["By the unsettled areas, the line of largest area, at 638 cm⁻¹ and of symmetry A1, has an efficiency of 524 × 10⁻⁹ per cm and steradian, and 20% of the area of all the transverse lines. Together, they have 2621 × 10⁻⁹ per cm and steradian.", "The line at 690 cm⁻¹ is 99% as strong as the strongest, so a small error could make them change places.", "In the vibration at 638 cm⁻¹, with the largest move of an atom taken as 0.1 Å, the first-order changes of length include −0.05 to +0.10 Å for Ta–O (1.97 to 2.00 Å long, and changing most at 2.00), −0.06 to +0.07 Å for Cr–O (2.00 to 2.01 Å long) and −0.07 to +0.06 Å for Zr–O (2.07 to 2.13 Å long, and changing most at 2.07).", "For the three strongest lines by the unsettled areas, the sites with at least 15% of the kinetic energy are: O3 (53%), O2 (25%) and O1 (23%) in the A1 line at 638 cm⁻¹; O2 (51%) and O1 (44%) in the A1 line at 690 cm⁻¹; O3 (38%), O1 (37%) and O2 (25%) in the A1 line at 802 cm⁻¹. An element's sites are numbered in the structure's order.", "With a least direct gap of only 1.36 eV in PBEsol, the Raman strengths are rough, and in our test a gap of 1.2 eV gave ZnO the wrong strongest line. They grow fast as a gap narrows, so any error in the gap shows in them, and a laser of 2.33 eV that is near the real gap, or above it, gives other strengths, by resonance.", "A separate calculation of its harmonic spectrum, by frozen waves, found no imaginary mode at its own wavevectors."]}, "run_times": {"this_property": ["r²SCAN+U finite-difference Γ-point phonons with their ground state (36 atoms, 32 k-points, spin-polarised): 17 min on 16 vCPUs (AMD EPYC).", "PBEsol single point (36 atoms, 24 k-points, spin-polarised): 39 s on 4 vCPUs (Intel Xeon).", "PBEsol single point, 2 runs (36 atoms, spin-polarised): 11 s (32 k-points) and 21 s (90 k-points) on 16 vCPUs.", "PBEsol DFPT Raman tensors and χ⁽²⁾ with their ground state (36 atoms, 45 k-points, 128-point k-mesh for the field's response in a reduced basis, spin-polarised): 61 min on 32 vCPUs (Intel Xeon).", "PBEsol DFPT permittivity and Born charges with their ground state (36 atoms, 32 k-points, further k-points of its own for the field's response, spin-polarised): 5.0 min on 16 vCPUs (Intel Xeon).", "PBEsol single point with band energies, 3 runs (36 atoms, 90 k-points, spin-polarised): from 20 s (bands at 10 k-points) to 2.3 min (bands at 75 k-points) on 16 vCPUs, summing to 4.0 min.", "Together these used 39 vCPU-hours."]}}